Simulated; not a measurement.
{"material": "Li2CuAs", "space_group": "P6_3/mmc (194)", "method": "Plane-wave PAW DFT in our DFT code, on a perfect, fully ordered crystal, which may really be disordered, or stable only at another pressure or temperature. The main method, r²SCAN, relaxed it at 0 K within its space group, and searched its primitive cell for a lower electronic or magnetic state. Its Fermi surface is in r²SCAN, PBEsol, LAK (the meta-GGA of Lebeda, Aschebrock and Kümmel), HSE06 and r²SCAN with spin–orbit coupling, all from that structure and any moments, with no further search. Spin–orbit coupling is left out unless it's named. The interpolated bands were cut into sheets at a row of energies, for a thermal mean at 295 K, and Chambers's formula was summed over the electrons' semiclassical orbits on them, without magnetic breakdown. Except in any section on phonons, the scattering isn't calculated. Every state is assumed to have either the same mean free path λ or the same relaxation time, whose size then cancels from the weak-field Hall coefficient.", "definitions": "The Hall tensor R is that of E = (R B) × J, and is negative for electrons. Its mean is a third of its trace. The Hall density is 1/|eR|, from that mean, and counts the carriers only for a single round pocket. ρλ is the resistivity times an equal path, and its mean is that of the mean conductivity. The Hall mobility is the size of the mean R over the mean resistivity, so in an anisotropic metal it mixes directions. It's left out where the anisotropy is extreme, or puts it above the mobility for every choice of axes. The ballistic conductance is per area of the named plane. x lies along a, y in the plane of a and b, and z at right angles to both.", "tests": "Our tests, as shares of a Hall tensor's largest component (or of 0.5e-10 m³/C, if that is more), for assumed scattering: in the main method, finer meshes and sheets moved about 4,000 metals' tensors at 0 K by a median 0.3%, about one in 100 by over 10%, and the worst by 56%. Our own sum over the triangles stands in for the orbits where the usual sheets failed, where ρλ differs over tenfold between directions, or where the tensors at 0 and 295 K lie very far apart. In PBEsol, VASP with BoltzTraP2 repeated 131 cells of up to 8 atoms within a median 2.5% for equal paths and 5% for equal times, though a tenth were over about 20% off, and the worst 73%. The finer settings moved the mean transverse magnetoresistance at 100 T nm by a median 0.3% of itself and up to 20%, where it's over 0.001%. HSE06's k-mesh is twice as coarse as the others', and neither it nor the phonons' meshes were tested.", "lab_check": "Our Hall coefficients missed their lab check, which was fixed beforehand for equal paths. In 15 nonmagnetic compounds at room temperature, two of them silicides and none an aluminide, the main method's differed from the measured ones by a median 59%, with one sign wrong, and 5 of 14 elements' signs were wrong too. For equal times the compounds' differed by 57%, with no sign wrong. With the phonons' own scattering they differed by 39%, with no sign wrong, in the 14 that gave a value. Most of the measurements are of films or were read off figures, and three doubtful ones were left out. Other studies of three of our worst misses, which we looked for only afterwards, differ from those used by up to tenfold and lie nearer to ours, so these figures may overstate our errors up to twofold.", "doubts": ["Some of these results are doubtful; see the notes after them."], "with_the_phonons'_scattering": "Its phonons weren't calculated, so its stability is unchecked too.", "Hall_coefficient_at_295_K_for_assumed_scattering_1e-10_m3_C": {"r²SCAN": {"equal_mean_free_paths": {"field along a": -33.7, "field along c": 53.3, "mean": -4.72}, "equal_relaxation_times": {"field along a": -47.5, "field along c": 23.4, "mean": -23.9}}, "PBEsol": {"equal_mean_free_paths": {"field along a": -23.9, "field along c": 33.3, "mean": -4.83}, "equal_relaxation_times": {"field along a": -30.3, "field along c": 23.9, "mean": -12.3}}, "LAK": {"equal_mean_free_paths": {"field along a": -41.6, "field along c": 70.7, "mean": -4.19}, "equal_relaxation_times": {"field along a": -60.7, "field along c": 26.2, "mean": -31.8}}, "HSE06": {"equal_mean_free_paths": {"field along a": -72.2, "field along c": 120.0, "mean": -7.96}, "equal_relaxation_times": {"field along a": -134.0, "field along c": -8.71, "mean": -92.0}}, "r²SCAN with spin–orbit coupling": {"equal_mean_free_paths": {"field along a": -35.0, "field along c": 54.5, "mean": -5.18}, "equal_relaxation_times": {"field along a": -50.0, "field along c": 18.2, "mean": -27.3}}}, "its_mean_for_equal_paths": {"sign": "All 5 methods with a value have it negative, though they share that assumption.", "range_across_methods_1e-10_m3_C": 3.77, "as_percent_of_their_mean_size": 70.0}, "from_that_mean": {"PBEsol": {"sign": "as of electrons", "Hall_density_1e22_per_cm3": 1.29, "Hall_density_per_atom": 0.191, "Hall_mobility_for_each_nm_of_path_cm2_V_s": 0.984}}, "by_band_in_r²SCAN_for_equal_paths": {"about": "The bands near the Fermi level, upwards in energy, but for those with next to no part. Two that a screw axis sticks together on a face of the zone count as one.", "bands": [{"percent_of_the_conductivity": 16.7, "part_of_the_mean_Hall_coefficient_1e-10_m3_C": 10.9}, {"percent_of_the_conductivity": 45.8, "part_of_the_mean_Hall_coefficient_1e-10_m3_C": 12.4}, {"percent_of_the_conductivity": 37.5, "part_of_the_mean_Hall_coefficient_1e-10_m3_C": -28.0}]}, "magnetoresistance": {"about": "The rise of the resistivity in a field, in % and to no finer than 0.001, for equal paths. It depends only on the field times the path. A mean is over fields and currents along x, y and z. These values have no lab check.", "transverse_mean": {"r²SCAN": {"100 T nm": 3.7, "1000 T nm": 76.0}, "PBEsol": {"100 T nm": 2.9, "1000 T nm": 60.0}, "LAK": {"100 T nm": 4.2, "1000 T nm": 88.0}, "HSE06": {"100 T nm": 4.4, "1000 T nm": 110.0}, "r²SCAN with spin–orbit coupling": {"100 T nm": 3.1, "1000 T nm": 74.0}}, "longitudinal_mean": {"r²SCAN": {"100 T nm": 0.19, "1000 T nm": 3.2}, "PBEsol": {"100 T nm": 0.16, "1000 T nm": 2.9}, "LAK": {"100 T nm": 0.2, "1000 T nm": 3.5}, "HSE06": {"100 T nm": 0.24, "1000 T nm": 3.7}, "r²SCAN with spin–orbit coupling": {"100 T nm": 0.14, "1000 T nm": 1.8}}, "in_r²SCAN_at_100_T_nm": {"field along x": {"current along x": 0.14, "current along y": 0.22, "current along z": 0.47}, "field along y": {"current along x": 0.23, "current along y": 0.14, "current along z": 0.47}, "field along z": {"current along x": 10.0, "current along y": 10.0, "current along z": 0.28}}}, "Fermi_surface": {"r²SCAN": {"rho_lambda_1e-16_ohm_m2": {"along a": 47.3, "along c": 164.0, "mean": 62.0}, "mean_speed_1e5_m_s": 5.79, "ballistic_conductance_1e15_S_m2": {"(0001)": 0.0547, "(10-10)": 0.141, "(11-20)": 0.142, "(10-11)": 0.133}}, "PBEsol": {"rho_lambda_1e-16_ohm_m2": {"along a": 37.5, "along c": 128.0, "mean": 49.1}, "mean_speed_1e5_m_s": 6.52, "ballistic_conductance_1e15_S_m2": {"(0001)": 0.0699, "(10-10)": 0.178, "(11-20)": 0.179, "(10-11)": 0.167}}, "LAK": {"rho_lambda_1e-16_ohm_m2": {"along a": 55.2, "along c": 189.0, "mean": 72.2}, "mean_speed_1e5_m_s": 5.31, "ballistic_conductance_1e15_S_m2": {"(0001)": 0.0476, "(10-10)": 0.121, "(11-20)": 0.121, "(10-11)": 0.114}}, "HSE06": {"rho_lambda_1e-16_ohm_m2": {"along a": 91.7, "along c": 274.0, "mean": 118.0}, "mean_speed_1e5_m_s": 4.75, "ballistic_conductance_1e15_S_m2": {"(0001)": 0.0335, "(10-10)": 0.074, "(11-20)": 0.0733, "(10-11)": 0.0697}}, "r²SCAN with spin–orbit coupling": {"rho_lambda_1e-16_ohm_m2": {"along a": 48.5, "along c": 165.0, "mean": 63.4}, "mean_speed_1e5_m_s": 5.7, "ballistic_conductance_1e15_S_m2": {"(0001)": 0.0538, "(10-10)": 0.138, "(11-20)": 0.138, "(10-11)": 0.129}}}, "at_0_K": {"Hall_coefficient_1e-10_m3_C": {"r²SCAN": {"equal_mean_free_paths": {"field along a": -33.2, "field along c": 52.5, "mean": -4.65}, "equal_relaxation_times": {"field along a": -47.3, "field along c": 23.5, "mean": -23.7}}, "PBEsol": {"equal_mean_free_paths": {"field along a": -23.8, "field along c": 32.9, "mean": -4.9}, "equal_relaxation_times": {"field along a": -30.2, "field along c": 23.9, "mean": -12.2}}, "LAK": {"equal_mean_free_paths": {"field along a": -40.7, "field along c": 71.1, "mean": -3.41}, "equal_relaxation_times": {"field along a": -60.7, "field along c": 26.4, "mean": -31.6}}, "HSE06": {"equal_mean_free_paths": {"field along a": -68.8, "field along c": 126.0, "mean": -3.88}, "equal_relaxation_times": {"field along a": -144.0, "field along c": -32.0, "mean": -106.0}}, "r²SCAN with spin–orbit coupling": {"equal_mean_free_paths": {"field along a": -34.3, "field along c": 55.0, "mean": -4.54}, "equal_relaxation_times": {"field along a": -49.9, "field along c": 18.2, "mean": -27.2}}}, "largest_change_of_a_component_with_finer_meshes_and_sheets_in_r²SCAN": {"equal_mean_free_paths": {"1e-10_m3_C": 0.048, "percent_of_the_largest_component": 0.1}, "equal_relaxation_times": {"1e-10_m3_C": 0.069, "percent_of_the_largest_component": 0.1}}}, "copper_calculated_likewise": {"Hall_coefficient_at_295_K_1e-10_m3_C": {"with_the_phonons'_scattering": {"r²SCAN": -0.399, "PBEsol": -0.389, "RPBE": -0.477}, "equal_mean_free_paths": {"r²SCAN": -0.357, "PBEsol": -0.358, "LAK": -0.35, "HSE06": -0.375}, "equal_relaxation_times": {"r²SCAN": -0.452, "PBEsol": -0.453, "LAK": -0.444, "HSE06": -0.472}}, "transverse_magnetoresistance_at_100_T_nm_percent": {"r²SCAN": 0.027, "PBEsol": 0.027, "LAK": 0.027, "HSE06": 0.028}}, "structure_in_r²SCAN": {"conventional_cell": {"lengths_A": [4.1536, 4.1536, 7.9239], "angles_deg": [90.0, 90.0, 120.0]}, "primitive_vectors_A": [[4.1536, 0.0, 0.0], [-2.0768, 3.5971, 0.0], [0.0, 0.0, 7.9239]], "fractional_sites": [["Li", 0.3333, 0.6667, 0.5861], ["Li", 0.6667, 0.3333, 0.0861], ["Li", 0.6667, 0.3333, 0.4139], ["Li", 0.3333, 0.6667, 0.9139], ["Cu", 0.0, 0.0, 0.25], ["Cu", 0.0, 0.0, 0.75], ["As", 0.3333, 0.6667, 0.25], ["As", 0.6667, 0.3333, 0.75]]}, "notes_on_the_results": {"doubts": ["In r²SCAN its bands' parts of the mean Hall coefficient for equal paths nearly cancel, so unequal scattering could change even its sign.", "In r²SCAN its ρλ differs 3.5-fold between directions, so a polycrystal's Hall coefficient can lie far from this mean."]}, "run_times": ["r²SCAN relaxation of the crystal, with a search for lower electronic states, in our DFT code (8 atoms): 95 s on 32 vCPUs (Intel Xeon).", "r²SCAN Fermi sheets at 295 K, with their orbits in a magnetic field, in our DFT code (8 atoms): 391 s on 16 vCPUs (Intel Xeon).", "r²SCAN Fermi sheets at 0 K, with their orbits in a magnetic field, in our DFT code, 2 runs (8 atoms): 15 to 26 s each on 16 vCPUs (Intel Xeon).", "PBEsol Fermi sheets at 295 K, with their orbits in a magnetic field, in our DFT code (8 atoms): 170 s on 16 vCPUs (Intel Xeon).", "PBEsol Fermi sheets at 0 K, with their orbits in a magnetic field, in our DFT code (8 atoms): 34 s on 16 vCPUs (Intel Xeon).", "LAK Fermi sheets at 295 K, with their orbits in a magnetic field, in our DFT code (8 atoms): 152 s on 16 vCPUs (Intel Xeon).", "LAK Fermi sheets at 0 K, with their orbits in a magnetic field, in our DFT code (8 atoms): 17 s on 16 vCPUs (Intel Xeon).", "HSE06 Fermi sheets at 295 K, with their orbits in a magnetic field, in our DFT code (8 atoms): 159 s on 16 vCPUs (Intel Xeon).", "HSE06 Fermi sheets at 0 K, with their orbits in a magnetic field, in our DFT code (8 atoms): 35 s on 16 vCPUs (Intel Xeon).", "r²SCAN with spin–orbit coupling Fermi sheets at 295 K, with their orbits in a magnetic field, in our DFT code (8 atoms): 218 s on 16 vCPUs (Intel Xeon).", "r²SCAN with spin–orbit coupling Fermi sheets at 0 K, with their orbits in a magnetic field, in our DFT code (8 atoms): 35 s on 16 vCPUs (Intel Xeon)."]}